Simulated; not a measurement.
{"formula": "AgCrO4", "space_group": "P2_1/c", "property": "effective masses", "method": {"name": "r²SCAN+rVV10 without spin–orbit coupling or phonons, as the bare bands' conductivity masses, averaged over each edge's carriers at 300 K", "program": "The DFT code and BoltzTraP2 26.3.1", "known_error": "We have no test on magnets or on bands as narrow as its holes', whose masses depend strongly on the functional, and whose real carriers often hop as small polarons."}, "notes": ["A carrier's mass is the harmonic mean over directions.", "The distance to the next band is the least at one k-point, among the states within 0.1 eV of the edge.", "The moments are held in their order, which a real crystal may have lost at 300 K. Another order, even of nearly the same energy, can halve or double a heavy mass.", "Coordinates of k are in the reciprocal axes of the conventional cell.", "The remaining notes are on the crystal's structure and ground state.", "Without a U, the gap in r²SCAN+rVV10 of a compound with moments on an open d shell can be several times too narrow.", "r²SCAN+rVV10 can choose the wrong magnetic order, or give one to a crystal that really has none."], "caution": "Some of these results are doubtful; see the notes after them.", "values": {"electron_mass_mₑ": 1.9, "electron_masses_by_direction_mₑ": {"at 8° from c": 0.84, "along b": 3.1, "at 8° from the normal to the bc plane": 12}, "electron_density_of_states_mass_mₑ": 3.4, "effective_density_of_conduction_states_at_300_K_per_cm3": 1.6e+20, "conduction_bottom_at": "Γ", "distance_to_the_next_conduction_band_of_its_spin_eV": 0.16, "hole_mass_mₑ": 5.6, "hole_masses_by_direction_mₑ": {"at 4° from a": 2.5, "at 4° from the normal to the ab plane": 11, "along b": 21}, "hole_density_of_states_mass_mₑ": 7.8, "effective_density_of_valence_states_at_300_K_per_cm3": 5.5e+20, "valence_top_at": "zone-boundary point k = (0.5, 0, 0)", "distance_to_the_next_valence_band_of_its_spin_eV": 0.0}, "structure": {"cell": {"a": 5.48, "b": 8.19, "c": 8.55, "beta": 124.51}, "sites": [["Ag", "4e", 0.0814, -0.0203, 0.3371], ["Cr", "4e", 0.3762, 0.1945, 0.1444], ["O", "4e", 0.2117, 0.0687, 0.9679], ["O", "4e", 0.1853, 0.1259, 0.5861], ["O", "4e", 0.3944, 0.1149, 0.3293], ["O", "4e", 0.2927, 0.7307, 0.2964]], "relaxed_in": "r²SCAN+rVV10", "starting_structure": "a calculated one from the Alexandria database"}, "ground_state": {"method": "r²SCAN+rVV10", "program": "dft", "energy_above_hull_meV_per_atom": 66, "magnetic_order": "antiferromagnetic"}, "notes_on_the_results": {"notes": ["The gap of these bands, 0.25 eV, is well under HSE06's, 1.43, so their edges may be other states than the real ones, or have other shapes.", "The remaining notes are on the crystal's structure and ground state.", "The crystal's relaxation moved far from the starting structure.", "The crystal's strongest bonds, judged by their lengths, formed layers before its relaxation, and now form a three-dimensional network.", "Another structure of this formula, one from the Materials Project in space group Cmcm, lies 6 meV per atom below the crystal."]}, "run_times": {"this_property": ["r²SCAN+rVV10 single point with band energies, 5 runs (24 atoms, 120 k-points, spin-polarised): from 37 s (bands at 58 k-points) to 3.8 min (bands at 320 k-points) on 16 vCPUs, summing to 9.3 min.", "BoltzTraP2, band interpolation and Boltzmann transport (24 atoms, 12 bands, 566 irreducible k-points): 6 s on 4 vCPUs (Intel Xeon).", "Together these used 2.5 vCPU-hours."]}}